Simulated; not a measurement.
{"formula": "K4SrNp3O12", "space_group": "Im-3m", "property": "relaxed structure and formation energy", "method": {"name": "r²SCAN", "program": "dft", "known_error": "On compounds of Pa to Cm in our tests, with or without rVV10, it missed over 50 measured formation enthalpies by 0.07 to 0.08 eV per atom and 147 volumes by 2.2% on average."}, "notes": ["A learned potential took the relaxation's first steps, and DFT finished it. No distortion of lower symmetry was looked for, except any that an order of spins or orbitals brings, so the crystal may be unstable against one.", "The values with spin–orbit coupling rest on a further run, with no atom moved and the spins started along c. All the others leave it out. With Pa to Cm we haven't tested the coupling's effect on the formation energy against measurement, and it can differ much between functionals and between programs.", "The hull is built from a list of measured and predicted phases of these elements, in the same method. Most of those were relaxed by a learned potential and then loosely by DFT, which in a few left the potential's cell as it was.", "In our tests the cohesive energies of Th to Cm missed by up to 1 eV per atom.", "A label such as O1 counts that element's sites, in the structure's order.", "The formation energy is relative to bcc K, fcc Sr (ferromagnetic in r²SCAN, unlike the real metal; the moments lower that metal by about 8 meV per Sr atom), α-Np and O₂ molecules.", "Our list of phases has no other structure of this formula, so none was compared.", "A partly filled 5f shell has several states in r²SCAN, and a calculation can end in one that is up to 0.1 eV per atom above the lowest, with another gap and another ranking of the magnetic orders.", "The moments on neptunium are the spins alone, without the orbital moment, which opposes the spin and is usually as large or larger. The real moments on neptunium, and their order, may be quite different, or they may vanish.", "Neptunium has no stable isotope, so this crystal is radioactive.", "With spin–orbit coupling a gap in r²SCAN is usually too narrow, so it needn't be nearer the real one than the gap without.", "r²SCAN can choose the wrong magnetic order, or give one to a crystal that really has none."], "caution": "Some of these results are doubtful; see the notes after them.", "values": {"formation_energy_eV_per_atom": -2.897, "energy_above_hull_meV_per_atom": 0, "cohesive_energy_eV_per_atom": 5.51, "band_gap_eV": 1.72, "density_g_per_cm3": 5.91, "volume_Å3_per_atom": 16.11, "magnetic_order": "antiferromagnetic", "kind_of_order_is_decided_in_this_method": true, "net_moment_μB_per_formula_unit": 0.0, "formation_energy_with_spin_orbit_eV_per_atom": -2.933, "band_gap_with_spin_orbit_eV": 1.2, "dimensions_of_bonding": 3, "is_polar": false, "nearest_neighbours_Å": {"Np–O": 1.91, "Sr–O": 2.41, "K–O": 3.05}, "neighbours": {"K": "12 O (6 at 3.05 and 6 at 3.06 Å) [KO₁₂ cuboctahedron]", "Sr": "6 O at 2.41 Å [SrO₆ octahedron]", "Np": "6 O (2 at 1.91 and 4 at 2.16 Å, the nearest two 180° apart) [NpO₆ octahedron, uneven bonds]", "O1": "2 Np at 2.16 Å (180° apart) and 4 K at 3.05 Å", "O2": "1 Np at 1.91 Å, 1 Sr at 2.41 Å and 4 K at 3.06 Å"}, "shortest_distances_of_other_pairs_Å": {"K–Sr": 3.74, "K–Np": 3.74}, "lowest_mixture_of_other_formulas": [{"formula": "K2NpO4", "space_group": "I4/mmm", "share_of_atoms": 0.7, "formation_energy_eV_per_atom": -2.722, "structure_is_from": "the Materials Project"}, {"formula": "SrNpO4", "space_group": "Pbcm", "share_of_atoms": 0.3, "formation_energy_eV_per_atom": -3.276, "structure_is_by_analogy": true}], "energy_above_that_mixture_meV_per_atom": -8}, "structure": {"cell": {"a": 8.637}, "sites": [["K", "8c", 0.25, 0.25, 0.25], ["Sr", "2a", 0, 0, 0], ["Np", "6b", 0, 0.5, 0.5], ["O", "12d", 0.25, 0, 0.5], ["O", "12e", 0.2794, 0, 0]], "relaxed_in": "r²SCAN", "before_relaxation": {"source": "a calculated one from the Alexandria database", "space_group": "Im-3m", "cell": {"a": 8.72}, "sites": [["K", "8c", 0.25, 0.25, 0.25], ["Sr", "2a", 0, 0, 0], ["Np", "6b", 0, 0.5, 0.5], ["O", "12d", 0.25, 0, 0.5], ["O", "12e", 0.2791, 0, 0]]}}, "notes_on_the_results": {"notes": ["Through its 6 O, Sr shares corners with 6 Np. Through its 6 O, Np shares corners with 2 Sr and 4 Np (Np–O–Np 180°). That count leaves out K.", "The relaxed crystal is itself among the listed phases, one built by analogy with a form of K₄SrU₃O₁₂.", "Whether the band gap is direct is left open, since the calculated cell, of 40 atoms, is nearly 8 copies of a smaller one, whose bands it folds together. r²SCAN puts the filled 5f levels of neptunium too high and the empty ones too low, so the real gap may be much wider than r²SCAN's, as it was by 1.5 to 2 eV in our tests of three dioxides.", "Its band edges weren't searched for again with spin–orbit coupling, so its gap with that may be too wide."]}, "run_times": {"relaxation_and_ground_state": ["The learned potential PET-OMat, first guess at the structure, which DFT may not use (20 atoms): 11 s on 4 vCPUs (AMD EPYC).", "r²SCAN single point, 9 runs: from 12 s (20 atoms, 3×3×3 k-mesh, light settings) to 1.9 min (20 atoms, 108 k-points, spin-polarised) on 4 vCPUs (Intel Xeon), summing to 6.8 min.", "r²SCAN single point, 5 runs (spin-polarised): from 19 s (20 atoms, 3×3×3 k-mesh) to 45 s (40 atoms, 16 k-points, light settings) on 16 vCPUs (Intel Xeon), summing to 2.9 min.", "r²SCAN relaxation (20 atoms, 3×3×3 k-mesh, spin-polarised, 4 steps): 56 s on 4 vCPUs (Intel Xeon).", "r²SCAN single point with band energies, 3 runs (40 atoms, spin-polarised): from 37 s (3×3×3 k-mesh, bands at 10 k-points) to 82 s (54 k-points, bands at 17 k-points) on 16 vCPUs (Intel Xeon), summing to 3.1 min.", "r²SCAN+SOC single point with band energies (40 atoms, 3×3×3 k-mesh, bands at 10 k-points): 12 min on 16 vCPUs (Intel Xeon).", "Together these used 5.4 vCPU-hours."]}}